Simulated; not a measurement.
{"title": "Ligand exchange on a hydrogen-ended face, on 4H-SiC(0001), with one H on each top Si atom: HfCl₄ binds at Si–H and loses Cl as HCl", "sort": "ligand exchange on a hydrogen-ended face", "process": "Steps of this sort occur in a precursor's half-cycle of atomic layer deposition. These molecules and this surface are one of many combinations that were calculated for comparison, and need not be a working process.", "equation": "Si–H* + HfCl₄ → Si–HfCl₃* + HCl", "notation": "A star marks what is bound to the surface.", "surface": "4H-SiC(0001), with one H on each top Si atom", "molecules": ["HfCl₄, hafnium tetrachloride", "HCl, hydrogen chloride"], "series": [{"series": "on several surfaces: HfCl₄ binds at X–H and loses Cl as HCl", "what_changes": "the surface", "here": "4H-SiC(0001), with one H on each top Si atom"}, {"series": "on 4H-SiC(0001), with one H on each top Si atom: MCl₄ binds at Si–H and loses Cl as HCl", "what_changes": "the central atom M", "here": "Hf"}, {"series": "on 4H-SiC(0001), with one H on each top Si atom: HfL₄ binds at Si–H and loses L as HL", "what_changes": "the ligand L", "here": "Cl"}], "method": {"slab": "The slab was cut from the bulk crystal, with 4 bilayers and an H-capped back. The lowest bilayer and its H are held. The cell has r²SCAN+rVV10's own lattice constants. It ends on a hexagonally stacked bilayer, which is one of this polytype's two sorts of terrace. For this record DFT relaxed all but the 36 held atoms of the slab's 120 (Si₄₈C₄₈H₂₄), in a periodic cell of 10.65 by 10.65 Å at 120° (0.98 nm²) that is 30 Å high.", "dft": "Plane-wave PAW DFT in our DFT code, with a cutoff of 510 eV (around which the plane waves fade out), the Γ point alone, Gaussian smearing of 0.01 eV and a dipole correction. Each gas is one molecule in a box, at the same cutoff. Structures were converged on r²SCAN+rVV10's own forces, to 0.03 eV/Å unless a doubt says otherwise, by our optimiser, in which a learned potential only chooses the next point. Each energy is then a single point with a search for lower electronic states, magnetic ones included. The values in HSE06-D3(BJ), rev-vdW-DF2, RPBE and ωB97M-V are such single points on r²SCAN+rVV10's structures, and not those methods' own minima or saddles. RPBE has no dispersion term, so can put a state that dispersion binds, as it does a large adsorbed molecule, far too high.", "search": "Paths were searched with the potential PET-MAD (PET-MAD-S 1.6, learned from r²SCAN without spin), with D3(BJ) added. From 2 choices of reacting atoms it relaxed 200 poses with the bonds half made, tried to climb from 12 of them to saddles, and drove the bonds from 20 other starts, and found 27 paths, repeats included. A second learned potential made 125 further searches for saddles and relaxed 200 poses of the adsorbed gas. 5 of the lowest paths were then tried in DFT. The record gives one that runs downhill from the gas if there is one, and otherwise the lowest, preferring those without side reactions. Each saddle has a negative curvature in DFT, and was followed down on both sides. A lower path, or another reaction altogether, may exist. Any barrier between the gas and the path's start wasn't searched for in DFT.", "zero_point_terms": "They are harmonic, from the vibrations of 10 atoms at and around the reacting bonds, with all the others held. Each is for r²SCAN+rVV10's own states, and needn't suit a method whose value is between others.", "warnings": "The optimiser's points go through the program's interface for dynamics, which can warn of a trajectory's energy whenever the search jumps to an unrelated structure. A real change of electronic state at a given structure shows against its single point, and is then listed as a doubt."}, "known_errors": ["This sort of step hasn't been checked against measurements. Where 17 of our saddles' energies from the gas were set against experiments, mostly for small molecules on silicon and metals, r²SCAN+rVV10 was off by 0.38 eV on average (70% of their mean size), and too low in 16. On the same structures the error was 0.30 eV (55%) in rev-vdW-DF2, 0.28 eV (51%) in RPBE.", "In 97 random steps of this kind, searched with one potential, a second search with twice the tries found a path more than 0.1 eV lower, or one with no barrier, in 16, where barriers averaged 0.9 eV. Three slower ones hadn't ended, and neither search can find a mechanism that wasn't among its routes.", "On our structures, mostly of non-metals, VASP's single points repeated 133 of r²SCAN+rVV10's barriers to 0.008 eV on average (1% of their mean size), and 159 reaction energies to 0.012 eV (1%). A finer k-mesh moved such values by under 0.01 eV on average (under 1%), and by 0.17 eV at most.", "Energies are electronic ones, extrapolated to no smearing, with no zero-point, thermal or entropy terms and no spin–orbit coupling. They hold for this slab and coverage, and the slab's size wasn't varied for this case."], "reacting_bonds": {"site_and_mechanism": "at a SiH bonded to three C, with that group's own hydrogen", "bonds_to_form": ["H119–Cl122", "Hf121–Si95"], "bonds_to_break": ["Si95–H119"], "bonds_free_to_break_or_stay": ["Hf121–Cl122"]}, "outcome": "One saddle was found on the path.", "values": [{"quantity": "barrier", "definition": "The energy of the saddle less that of the adsorbed complex. The path itself starts 0.08 eV above the latter, and no barrier between those two was calculated.", "eV": {"r²SCAN+rVV10": 2.82, "HSE06-D3(BJ)": 2.6, "rev-vdW-DF2": 2.72, "RPBE": 3.31, "ωB97M-V": 2.9}, "agreement": "The slab's 4 methods with dispersion span 0.30 eV, or 11% of r²SCAN+rVV10's value.", "zero_point_term_to_add_eV": {"r²SCAN+rVV10": -0.05}}, {"quantity": "saddle's energy from the gas", "definition": "The energy of the saddle less that of the reactants apart. It's negative where the saddle lies below the gas's level.", "eV": {"r²SCAN+rVV10": 2.51, "HSE06-D3(BJ)": 2.08, "rev-vdW-DF2": 2.42, "RPBE": 3.48, "ωB97M-V": 2.5}, "agreement": "The slab's 4 methods with dispersion agree on the sign, and span 0.43 eV, or 17% of r²SCAN+rVV10's value. RPBE, without dispersion, has the same sign as r²SCAN+rVV10.", "zero_point_term_to_add_eV": {"r²SCAN+rVV10": -0.04}}, {"quantity": "reverse barrier", "definition": "The energy of the saddle less that of the path's end.", "eV": {"r²SCAN+rVV10": 0.48, "HSE06-D3(BJ)": 0.54, "rev-vdW-DF2": 0.49, "RPBE": 0.75, "ωB97M-V": 0.62}, "agreement": "The slab's 4 methods with dispersion span 0.14 eV, or 29% of r²SCAN+rVV10's value.", "zero_point_term_to_add_eV": {"r²SCAN+rVV10": 0.0}}, {"quantity": "largest rise", "definition": "Each method's own largest rise from one state to a later one, between the reactants and the products, among the states that it calculated. In r²SCAN+rVV10 it's from the adsorbed complex to the saddle.", "eV": {"r²SCAN+rVV10": 2.82, "HSE06-D3(BJ)": 2.6, "rev-vdW-DF2": 2.72, "RPBE": 3.48, "ωB97M-V": 2.9}, "agreement": "The slab's 4 methods with dispersion span 0.30 eV, or 11% of r²SCAN+rVV10's value.", "zero_point_term_to_add_eV": {"r²SCAN+rVV10": -0.05}}, {"quantity": "adsorption energy", "definition": "The energy of the adsorbed complex less that of the reactants apart. It's negative where the gas binds, before it reacts. Only places near the reacting sites were searched.", "eV": {"r²SCAN+rVV10": -0.32, "HSE06-D3(BJ)": -0.53, "rev-vdW-DF2": -0.31, "RPBE": 0.17, "ωB97M-V": -0.4}, "agreement": "The slab's 4 methods with dispersion agree on the sign, and span 0.22 eV, or 69% of r²SCAN+rVV10's value. RPBE, without dispersion, has the opposite sign to r²SCAN+rVV10.", "zero_point_term_to_add_eV": {"r²SCAN+rVV10": 0.01}}, {"quantity": "reaction energy", "definition": "The energy of the products apart less that of the reactants apart. It's negative where the step releases energy. The surface after was relaxed from this path's end, and may not be in its lowest form.", "eV": {"r²SCAN+rVV10": 2.22, "HSE06-D3(BJ)": 1.78, "rev-vdW-DF2": 2.11, "RPBE": 2.68, "ωB97M-V": 2.09}, "agreement": "The slab's 4 methods with dispersion agree on the sign, and span 0.44 eV, or 20% of r²SCAN+rVV10's value. RPBE, without dispersion, has the same sign as r²SCAN+rVV10.", "zero_point_term_to_add_eV": {"r²SCAN+rVV10": -0.07}}, {"quantity": "reaction energy before anything leaves", "definition": "The energy of the path's end less that of the reactants apart.", "eV": {"r²SCAN+rVV10": 2.02, "HSE06-D3(BJ)": 1.54, "rev-vdW-DF2": 1.92, "RPBE": 2.74, "ωB97M-V": 1.88}, "agreement": "The slab's 4 methods with dispersion agree on the sign, and span 0.48 eV, or 24% of r²SCAN+rVV10's value. RPBE, without dispersion, has the same sign as r²SCAN+rVV10.", "zero_point_term_to_add_eV": {"r²SCAN+rVV10": -0.04}}, {"quantity": "desorption energy of what leaves", "definition": "The energy of the products apart less that of the path's end. It includes the surface's relaxation afterwards, and no barrier to it was searched for.", "eV": {"r²SCAN+rVV10": 0.2, "HSE06-D3(BJ)": 0.24, "rev-vdW-DF2": 0.19, "RPBE": -0.06, "ωB97M-V": 0.21}, "agreement": "The slab's 4 methods with dispersion agree on the sign, and span 0.05 eV, or 25% of r²SCAN+rVV10's value. RPBE, without dispersion, has the opposite sign to r²SCAN+rVV10.", "zero_point_term_to_add_eV": {"r²SCAN+rVV10": -0.03}}], "rate_constants": {"about": "log₁₀ of rates in s⁻¹ over one saddle at one site, by harmonic transition-state theory. Each takes its method's energies, and r²SCAN+rVV10's quantum vibrations of the atoms that the zero-point terms cover, with those under 50 cm⁻¹ raised to that. The spread is that of the methods with dispersion. It isn't the whole error, since tunnelling, other paths, anharmonic motion and the other atoms' entropy are left out. None is given where a barrier is too low for the theory, or from a molecule that the method binds by under 3kT. They haven't been checked against measurements, and aren't rates of growth or etching.", "tables": [{"of": "From the gas over the saddle. It's for a free site and an ideal gas at 1 Torr, and holds while adsorbed molecules mostly desorb again. None is given where they would mostly fill the site.", "rates": [{"celsius": 100, "log10_per_second": {"r²SCAN+rVV10": -33.1, "HSE06-D3(BJ)": -27.3, "rev-vdW-DF2": -31.9, "RPBE": -46.3, "ωB97M-V": -33.0}, "spread_in_decades": 5.8}, {"celsius": 200, "log10_per_second": {"r²SCAN+rVV10": -25.9, "HSE06-D3(BJ)": -21.3, "rev-vdW-DF2": -24.9, "RPBE": -36.3, "ωB97M-V": -25.8}, "spread_in_decades": 4.6}, {"celsius": 300, "log10_per_second": {"r²SCAN+rVV10": -21.1, "HSE06-D3(BJ)": -17.3, "rev-vdW-DF2": -20.3, "RPBE": -29.7, "ωB97M-V": -21.0}, "spread_in_decades": 3.8}, {"celsius": 400, "log10_per_second": {"r²SCAN+rVV10": -17.7, "HSE06-D3(BJ)": -14.5, "rev-vdW-DF2": -17.1, "RPBE": -25.0, "ωB97M-V": -17.7}, "spread_in_decades": 3.2}]}, {"of": "From the adsorbed complex over the saddle. The molecule can desorb instead, so this doesn't rank gases by how readily they react.", "rates": [{"celsius": 100, "log10_per_second": {"r²SCAN+rVV10": -25.2, "HSE06-D3(BJ)": -22.2, "rev-vdW-DF2": -23.9, "RPBE": null, "ωB97M-V": -26.3}, "spread_in_decades": 4.1}, {"celsius": 200, "log10_per_second": {"r²SCAN+rVV10": -17.3, "HSE06-D3(BJ)": -14.9, "rev-vdW-DF2": -16.2, "RPBE": null, "ωB97M-V": -18.1}, "spread_in_decades": 3.2}, {"celsius": 300, "log10_per_second": {"r²SCAN+rVV10": -12.1, "HSE06-D3(BJ)": -10.1, "rev-vdW-DF2": -11.2, "RPBE": null, "ωB97M-V": -12.8}, "spread_in_decades": 2.7}, {"celsius": 400, "log10_per_second": {"r²SCAN+rVV10": -8.4, "HSE06-D3(BJ)": -6.8, "rev-vdW-DF2": -7.7, "RPBE": null, "ωB97M-V": -9.0}, "spread_in_decades": 2.2}]}, {"of": "Backwards from the path's end over the saddle. The molecule can desorb instead, so this doesn't rank gases by how readily they react.", "rates": [{"celsius": 100, "log10_per_second": {"r²SCAN+rVV10": 4.7, "HSE06-D3(BJ)": 3.9, "rev-vdW-DF2": 4.6, "RPBE": null, "ωB97M-V": 2.9}, "spread_in_decades": 1.8}, {"celsius": 200, "log10_per_second": {"r²SCAN+rVV10": 6.0, "HSE06-D3(BJ)": 5.4, "rev-vdW-DF2": 5.9, "RPBE": null, "ωB97M-V": 4.5}, "spread_in_decades": 1.5}, {"celsius": 300, "log10_per_second": {"r²SCAN+rVV10": 6.8, "HSE06-D3(BJ)": 6.3, "rev-vdW-DF2": 6.7, "RPBE": null, "ωB97M-V": 5.6}, "spread_in_decades": 1.2}, {"celsius": 400, "log10_per_second": {"r²SCAN+rVV10": null, "HSE06-D3(BJ)": 7.0, "rev-vdW-DF2": null, "RPBE": null, "ωB97M-V": 6.4}}]}]}, "notes": ["A separate search over sites and conformers found no product of this equation alone that lies more than 0.05 eV below this path's."], "states": {"about": "All of these are r²SCAN+rVV10's, unless a key names another method. An atom's number is its place in the cell, and a bonded neighbour is any atom within about 1.3 times the sum of the covalent radii, which at a saddle can be a mere contact. Energies count from the surface before the step, with any arriving gas far away. An imaginary wavenumber is from DFT's curvature along a direction that the optimiser's model gave, so its size is a lower limit. Stiff vibrations are the harmonic ones above 1300 cm⁻¹, of the atoms around the reacting bonds alone. A slab's gap and edges are those of the whole thin slab at its k-points, surface states and underside included, so they aren't the material's own. Where a molecule has no bound empty level, its LUMO is a state of its box. The dipole is the whole cell's, and is positive where its positive end is on top.", "in_order": [{"state": "the surface before the step", "is": "a minimum", "lengths_Å": {"Si95–H119": 1.49}, "stiff_vibrations_per_cm": [2177], "bonded_neighbours_Å": {"Si95": "H119 1.49, C80 1.88, C79 1.88, C83 1.88", "H119": "Si95 1.49"}, "bader_charges_e": {"Si95": 2.87, "H119": -0.69}, "gap_eV": {"r²SCAN+rVV10": 2.84, "HSE06-D3(BJ)": 3.43}, "band_edges_from_the_vacuum_eV": {"r²SCAN+rVV10": {"highest_filled": -6.14, "lowest_empty": -3.3}, "HSE06-D3(BJ)": {"highest_filled": -6.51, "lowest_empty": -3.08}}, "dipole_e_Å": -1.05}, {"state": "the arriving gas", "is": "a molecule of HfCl₄", "lengths_Å": {"Hf121–Cl122": 2.3}, "bonded_neighbours_Å": {"Hf121": "Cl125 2.30, Cl122 2.30, Cl124 2.30, Cl123 2.30", "Cl122": "Hf121 2.30"}, "bader_charges_e": {"Hf121": 2.39, "Cl122": -0.6}, "homo_lumo_gap_eV": {"r²SCAN+rVV10": 5.88, "HSE06-D3(BJ)": 6.82}}, {"state": "the adsorbed complex", "is": "a minimum off the path, the lowest that was found with the gas whole, which may lie at another site", "energy_eV": -0.32, "lengths_Å": {"Hf121–Cl122": 2.3, "Hf121–H119": 3.38, "Cl122–H109": 3.1}, "stiff_vibrations_per_cm": [2144], "bonded_neighbours_Å": {"H109": "Si85 1.49", "H119": "Si95 1.50", "Hf121": "Cl124 2.30, Cl125 2.30, Cl122 2.30, Cl123 2.30", "Cl122": "Hf121 2.30"}, "bader_charges_e": {"H109": -0.69, "H119": -0.7, "Hf121": 2.39, "Cl122": -0.6, "sum over the atoms from the gas": -0.01}, "gap_eV": {"r²SCAN+rVV10": 2.84, "HSE06-D3(BJ)": 3.43}, "dipole_e_Å": -1.07}, {"state": "the path's start", "is": "a minimum", "energy_eV": -0.24, "lengths_Å": {"H119–Cl122": 3.19, "Hf121–Si95": 5.41, "Si95–H119": 1.49, "Hf121–Cl122": 2.3}}, {"state": "the saddle", "is": "a saddle", "energy_eV": 2.51, "lengths_Å": {"H119–Cl122": 1.35, "Hf121–Si95": 3.11, "Si95–H119": 2.33, "Hf121–Cl122": 3.06}, "angles_deg": {"Si95–H119–Cl122": 178, "Hf121–Cl122–H119": 56, "H119–Si95–Hf121": 54, "Cl122–Hf121–Si95": 73}, "imaginary_wavenumber_per_cm": 78, "stiff_vibrations_per_cm": [2075], "bonded_neighbours_Å": {"Si95": "C80 1.91, C83 1.91, C79 1.94, Hf121 3.11", "H119": "Cl122 1.35", "Hf121": "Cl123 2.31, Cl124 2.31, Cl125 2.33, Cl122 3.06, H110 2.34, H111 2.34, Si95 3.11", "Cl122": "H119 1.35, Hf121 3.06"}, "bader_charges_e": {"Si95": 1.73, "H119": 0.24, "Hf121": 2.27, "Cl122": -0.36}, "gap_eV": {"r²SCAN+rVV10": 2.74, "HSE06-D3(BJ)": 3.33}, "dipole_e_Å": -1.41, "other_bonds_since_the_reactants": "H110–Hf121 and H111–Hf121 formed"}, {"state": "the path's end", "is": "a minimum", "energy_eV": 2.02, "lengths_Å": {"H119–Cl122": 1.28, "Hf121–Si95": 2.88, "Si95–H119": 4.83, "Hf121–Cl122": 4.88}, "stiff_vibrations_per_cm": [2891], "bonded_neighbours_Å": {"Si95": "C80 1.91, C83 1.91, C79 1.93, Hf121 2.88", "H119": "Cl122 1.28", "Hf121": "Cl123 2.29, Cl124 2.31, Cl125 2.33, Si95 2.88", "Cl122": "H119 1.28"}, "bader_charges_e": {"Si95": 1.72, "H119": 0.3, "Hf121": 2.23, "Cl122": -0.31}, "gap_eV": {"r²SCAN+rVV10": 2.72, "HSE06-D3(BJ)": 3.37}, "dipole_e_Å": -1.28}, {"state": "the surface after the step", "is": "a minimum", "lengths_Å": {"Hf121–Si95": 2.89}, "bonded_neighbours_Å": {"Si95": "C80 1.91, C83 1.91, C79 1.93, Hf121 2.89", "Hf121": "Cl124 2.29, Cl123 2.29, Cl125 2.33, Si95 2.89"}, "bader_charges_e": {"Si95": 1.71, "Hf121": 2.23}, "gap_eV": {"r²SCAN+rVV10": 2.77, "HSE06-D3(BJ)": 3.4}, "band_edges_from_the_vacuum_eV": {"r²SCAN+rVV10": {"highest_filled": -6.49, "lowest_empty": -3.72}, "HSE06-D3(BJ)": {"highest_filled": -6.9, "lowest_empty": -3.5}}, "dipole_e_Å": -1.24}, {"state": "the leaving gas", "is": "a molecule of HCl", "lengths_Å": {"H119–Cl122": 1.28}, "stiff_vibrations_per_cm": [2973], "bonded_neighbours_Å": {"H119": "Cl122 1.28", "Cl122": "H119 1.28"}, "bader_charges_e": {"H119": 0.29, "Cl122": -0.29}, "homo_lumo_gap_eV": {"r²SCAN+rVV10": 7.77, "HSE06-D3(BJ)": 8.29}}]}, "structures": {"about": "Positions in Å of the reacting groups and the atoms that hold them, with the vacuum along +z. The slab is periodic in its plane, so two bonded atoms may be printed a cell apart. The minima and saddles are r²SCAN+rVV10's.", "the path's start": "C79 4.44 4.61 14.66; C80 4.44 7.69 14.66; C83 7.10 6.15 14.66; Si95 5.33 6.15 15.27; H110 7.99 7.69 16.76; H111 5.32 9.23 16.76; H119 5.33 6.15 16.76; Hf121 5.19 6.28 20.68; Cl122 4.36 4.58 19.37; Cl123 3.47 7.26 21.84; Cl124 6.73 5.42 22.15; Cl125 6.21 7.86 19.35", "the saddle": "C79 4.45 4.63 14.72; C80 4.43 7.69 14.64; C83 7.10 6.14 14.64; Si95 5.36 6.21 15.41; H110 7.87 7.63 16.74; H111 5.34 9.09 16.74; H119 4.83 5.28 17.48; Hf121 6.05 7.41 18.20; Cl122 4.54 4.79 18.70; Cl123 4.09 8.02 19.27; Cl124 7.57 6.02 19.27; Cl125 7.18 9.36 18.80", "the path's end": "C79 4.45 4.64 14.71; C80 4.43 7.69 14.62; C83 7.11 6.14 14.62; Si95 5.35 6.20 15.39; H110 7.87 7.59 16.74; H111 5.31 9.07 16.75; H119 4.63 3.72 19.47; Hf121 5.83 7.02 18.11; Cl122 3.68 2.85 19.46; Cl123 3.75 6.96 19.06; Cl124 6.79 5.16 19.08; Cl125 6.92 8.85 19.05"}, "run_times": ["search for the step's paths with the learned potential PET-MAD and D3(BJ) (125 atoms): 3,928 s on 16 vCPUs (AMD EPYC).", "first guesses at the step's saddles with the learned potential PET-MAD and D3(BJ) (125 atoms): 301 s on 16 vCPUs (AMD EPYC).", "searches for saddles and their ends with a learned potential, and not DFT, 3 runs (125 atoms): 8 to 103 s each on one shared H100.", "turning groups about their bonds, with no energies: 3 s on 4 vCPUs (AMD EPYC).", "relaxations with a learned potential, and not DFT, 2 runs (123 to 125 atoms): 18 to 22 s each on one shared H100.", "checks of the proposed structures with the learned potential PET-MAD and D3(BJ), 2 runs (125 atoms): 91 to 174 s each on 8 vCPUs (AMD EPYC).", "r²SCAN+rVV10 relaxation in our DFT code, with the learned potential PET-MAD choosing the steps, 8 runs (120 to 125 atoms): 40 to 66 s each on 16 vCPUs (AMD EPYC).", "r²SCAN+rVV10 single point in our DFT code, with a search for lower electronic states, 11 runs (120 to 125 atoms): 63 to 179 s each on 16 vCPUs (AMD EPYC, Intel Xeon).", "r²SCAN+rVV10 relaxation of a molecule in our DFT code, with the learned potential PET-MAD choosing the steps, 2 runs (2 to 5 atoms): 16 to 17 s each on 8 vCPUs (AMD EPYC, Intel Xeon).", "r²SCAN+rVV10 single point of a molecule in our DFT code, with a search for lower electronic states, 2 runs (2 to 5 atoms): 19 to 28 s each on 8 vCPUs (AMD EPYC, Intel Xeon).", "r²SCAN+rVV10 search for saddles and their ends in our DFT code, with the learned potential PET-MAD choosing the steps (125 atoms): 812 s on 16 vCPUs (AMD EPYC).", "search for the lowest product with the learned potential PET-MAD and D3(BJ) (125 atoms): 277 s on 16 vCPUs (Intel Xeon).", "rev-vdW-DF2 single point of a molecule in our DFT code, with a search for lower electronic states, 2 runs (2 to 5 atoms): 18 to 20 s each on 8 vCPUs (AMD EPYC, Intel Xeon).", "RPBE single point of a molecule in our DFT code, with a search for lower electronic states, 2 runs (2 to 5 atoms): 8 to 10 s each on 8 vCPUs (AMD EPYC, Intel Xeon).", "HSE06-D3(BJ) single point of a molecule in our DFT code, with a search for lower electronic states, 2 runs (2 to 5 atoms): 18 to 24 s each on 8 vCPUs (AMD EPYC, Intel Xeon).", "ωB97M-V single point of a molecule in our DFT code, with a search for lower electronic states, 2 runs (2 to 5 atoms): 48 to 52 s each on 8 vCPUs (AMD EPYC, Intel Xeon).", "rev-vdW-DF2 single point in our DFT code, with a search for lower electronic states (120 atoms): 42 s on 16 vCPUs (AMD EPYC).", "RPBE single point in our DFT code, with a search for lower electronic states (120 atoms): 68 s on 16 vCPUs (Intel Xeon).", "HSE06-D3(BJ) single point in our DFT code, with a search for lower electronic states (120 atoms): 12 s on one H200.", "ωB97M-V single point in our DFT code, with a search for lower electronic states (120 atoms): 18 s on one H200.", "rev-vdW-DF2 single points on 4 structures in our DFT code, with a search for lower electronic states (125 atoms): 163 s on 16 vCPUs (AMD EPYC).", "RPBE single points on 4 structures in our DFT code, with a search for lower electronic states (125 atoms): 116 s on 16 vCPUs (AMD EPYC).", "HSE06-D3(BJ) single points on 4 structures in our DFT code, with a search for lower electronic states (125 atoms): 53 s on one H200.", "ωB97M-V single points on 4 structures in our DFT code, with a search for lower electronic states (125 atoms): 91 s on one H200.", "r²SCAN+rVV10 force constants by finite differences in our DFT code, 5 runs (120 to 125 atoms): 199 to 531 s each on 16 vCPUs (AMD EPYC, Intel Xeon).", "r²SCAN+rVV10 force constants by finite differences in our DFT code, 2 runs (2 to 5 atoms): 37 to 83 s each on 8 vCPUs (AMD EPYC, Intel Xeon)."]}